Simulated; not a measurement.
{"step": "Sc(Me-amd)Cp2* → Sc(Me-amd)(Cp)* + (Cp)*", "abbreviations": {"Me-amd": "N,N'-dimethylacetamidinate, C4H9N2", "Cp": "cyclopentadienyl, C5H5"}, "face": "ScSi(010)", "about": "Part of a network of reactions for the thermal atomic layer deposition of ScSi on itself. The slab was cut from the crystal at rev-vdW-DF2's lattice (a = 3.975, b = 9.870, c = 3.658 Å), and is 7.6 Å thick, with its lowest 50% of atoms held and Sc and Si outermost. In rev-vdW-DF2 it had the lowest surface energy of 26 endings of 9 low-index faces that aren't polar, each in its smallest cell, at chemical potentials midway between those of the film's equilibria with its two neighbouring solids. In rev-vdW-DF2's tests of this slab with Cl, CO and an adatom, a finer k-mesh than the energies' moved an energy of adsorption by up to 0.01 eV (0.6%), a wider cell (where the site was the same) by 0.007 eV (0.3%), and more held layers by 0.02 eV (1.1%), where the percentages are of those energies' mean size. Its low work function can bring the program's warning of density in the vacuum, but 7.5 Å more vacuum moved the energies of HN(CH₃)₂, CH₃ and Br by at most 0.001 eV (0.1% of their binding).", "method": "Plane-wave PAW DFT in our DFT code. rev-vdW-DF2 made the structures and vibrations, from starts that learned potentials proposed, and r²SCAN+rVV10, optB88-vdW and RPBE are single points on those structures. optB88-vdW is close kin to rev-vdW-DF2, so their agreement shows little, and RPBE has no dispersion, so it binds large fragments too weakly. A star marks what is adsorbed. Each fragment is alone in its cell on a clean face, where a film that grows is crowded and rough. Energies are electronic, with no zero-point energy unless they say so. The slab is Sc44Si44, with its lowest 44 atoms held, in a cell of 1.60 nm² by 25 Å, with a dipole correction. Its k-mesh is 2×2 shifted for structures and 2×2 shifted for energies, which are extrapolated from a Gaussian smearing of 0.2 eV. Each energy had a search for lower electronic states. rev-vdW-DF2's also tested for a magnet, and the other methods have spin only where it found one. Wavenumbers are with the slab held still, so by the reduced mass the stretch of a bond to one of its atoms is too low, by up to about half where that atom is much the lighter. Reactants and products are each at their lowest found, and apart, from runs that aren't among those timed here. For a metal complex that any cycle doses, a whole silane, H2, O2, O3 and N2O, that is only among the forms in which it lands from the gas. Free molecules and solids were relaxed in rev-vdW-DF2 too, in cells and meshes of their own, and each method has one cutoff for them and the slab. Atoms count as bonded within 1.22 times the sum of their covalent radii plus 0.1 Å, and hollows of different stacking aren't told apart.", "search": "The learned potential PET-MAD began 32 scans, and refined the lowest, which it also tried at 24 other places. Another learned potential climbed from 32 copies of the lowest tops. DFT tried 1 of the lowest paths, and a lower one may exist. Moves between sites and conformers are taken to be faster than the step. One calculator jumped between all these structures, which is the likely cause of any warning on its trajectory's energy.", "known_errors": ["Against 15 barriers of small molecules on Ru, Rh, Ir and NiAl, derived from measurements (three are those of functionals that match molecular beams, one of them RPBE), the mean absolute error was 0.41 eV (46% of the mean size) in rev-vdW-DF2, 0.50 (55%) in r²SCAN+rVV10, 0.35 (39%) in optB88-vdW and 0.16 (18%) in RPBE. On average rev-vdW-DF2 put the 7 from the gas 0.56 eV (77%) too low, the 5 splittings on the surface 0.29 eV (31%) too low and the 3 recombinations 0.28 eV (22%) too high. In rev-vdW-DF2, 29 differences between them of over 0.2 eV (0.87 on average) were 58% off, and 86% had the right sign. So rev-vdW-DF2 missed our pass mark (0.2 eV and 25%, with differences under 50% off and 85% right in sign). RPBE met it. Trends between faces are barely tested. No measured case had a halogen, a precursor or a large ligand, or was on Mo or a silicide.", "In all 26 whole reactions that were checked against tabulated enthalpies (of metal halides, carbonyls and RuO₄), all four methods put the way from the gaseous precursor to the film too far uphill, by a mean 1.6 to 1.9 eV a molecule (47% to 57% of the mean size). Their spread doesn't show this error, and how it's shared among the steps is unknown.", "A random 162 steps were searched again on PET-MAD alone, about three times as hard and from another seed. In rev-vdW-DF2 its top was over 0.1 eV lower (about 14% of a typical barrier) in 24, and that much higher in 11. Only 10 of the lower ones were converged saddles that lead to the products, and those were at most 0.5 eV lower.", "As a test of the program alone, VASP made r²SCAN+rVV10 single points on the same structures for 1099 steps of smaller fragments without spin. Its barriers differed from our DFT code's by a mean 0.004 eV (0.6% of their mean size), and by at most 0.03."], "outcome": "The top is a saddle that was converged on DFT's forces, with a negative curvature along its mode. DFT relaxations from its two sides gave the structures before and after it. Those could stop at 0.05 eV/Å, so either may be a shelf and no true minimum.", "top_above_the_reactants_eV": {"rev-vdW-DF2": 0.1, "r²SCAN+rVV10": 0.09, "optB88-vdW": 0.07, "RPBE": -0.04, "range": "0.14 eV, of values near zero (0.03 eV without RPBE)"}, "top_above_the_free_molecule_eV": {"rev-vdW-DF2": -2.52, "r²SCAN+rVV10": -2.58, "optB88-vdW": -2.73, "RPBE": 0.02, "range": "2.75 eV, 140% of their mean size (0.21 eV without RPBE)", "signs": "too near zero to tell"}, "reaction_energy_eV": {"rev-vdW-DF2": -0.71, "r²SCAN+rVV10": -0.68, "optB88-vdW": -0.67, "RPBE": -1.14, "range": "0.47 eV, 59% of their mean size (0.04 eV without RPBE)", "signs": "agree"}, "rates": {"about": "By transition-state theory, at kT/h over the highest in free energy of the top and the two sides, with no tunnelling, diffusion or count of equivalent paths. Where two fragments meet, a constant is per site, and is to be multiplied by both coverages. The adsorbate's atoms vibrate harmonically on a rigid slab, with imaginary modes and those under 50 cm⁻¹ raised to that, which understates the entropy of what is loosely bound.", "°C": [200, 300, 400], "forward": {"rev-vdW-DF2_zero_point_change_to_the_top_eV": -0.04, "rev-vdW-DF2_prefactor_over_the_top_at_300_°C_per_s": "1.3e+13", "log10_rate_constant_per_s": {"rev-vdW-DF2": [12.4, 12.6, 12.7], "r²SCAN+rVV10": [12.5, 12.6, 12.7], "optB88-vdW": [12.7, 12.8, 12.9], "RPBE": [13.0, 13.1, 13.1], "range": [0.6, 0.5, 0.4], "range_without_RPBE": [0.3, 0.2, 0.2]}}, "backward": {"rev-vdW-DF2_zero_point_change_to_the_top_eV": 0.01, "rev-vdW-DF2_prefactor_over_the_top_at_300_°C_per_s": "3.2e+11", "log10_rate_constant_per_s": {"rev-vdW-DF2": [2.7, 4.3, 5.3], "r²SCAN+rVV10": [3.1, 4.6, 5.6], "optB88-vdW": [3.5, 4.9, 5.8], "RPBE": [-1.2, 1.0, 2.6], "range": [4.7, 3.9, 3.2], "range_without_RPBE": [0.8, 0.6, 0.5]}}, "from_the_gas": {"about": "Of an ideal gas that is trapped at every collision, and then either leaves or takes this step, on 15 sites a nm².", "collisions_per_site_and_s_at_10_Pa": [5000.0, 4500.0, 4200.0], "log10_chance_per_collision": {"rev-vdW-DF2": [0.0, 0.0, 0.0], "r²SCAN+rVV10": [0.0, 0.0, 0.0], "optB88-vdW": [0.0, 0.0, 0.0], "RPBE": [-9.8, -9.5, -9.3], "range": [9.8, 9.5, 9.3], "range_without_RPBE": [0.0, 0.0, 0.0]}}}, "in_rev-vdW-DF2": {"apart": {"Sc(Me-amd)Cp2*": "Sc to 4 Sc and 1 Si; N to 1 Sc (×2); C to 1 Sc (×5); H to 1 Sc; C to 2 Sc", "Sc(Me-amd)(Cp)*": "Sc to 4 Sc and 1 Si; N to 1 Sc (×2)", "(Cp)*": "C to 1 Sc (×5)"}, "along_the_path": {"before": {"eV_against_the_top_on_the_structures_mesh": -0.1, "parting_Sc1–C35_Å": 2.81, "bonded": "Sc to 4 Sc and 1 Si; N to 1 Sc (×2); C to 1 Sc (×5); H to 1 Sc; C to 2 Sc"}, "top": {"eV_against_the_top_on_the_structures_mesh": 0.0, "parting_Sc1–C35_Å": 3.1, "bonded": "Sc to 4 Sc and 1 Si; N to 1 Sc (×2); C to 1 Sc (×4); H to 1 Sc"}, "after": {"eV_against_the_top_on_the_structures_mesh": -0.56, "parting_Sc1–C35_Å": 4.71, "bonded": "Sc to 4 Sc and 1 Si; N to 1 Sc (×2); C to 1 Sc (×4); H to 1 Sc"}}, "at_the_top": {"bonds_to_the_slab_Å": {"Sc1–Si(s)": [2.7], "Sc1–Sc(s)": [3.29, 3.3, 3.58, 3.63], "N6–Sc(s)": [2.19], "N12–Sc(s)": [2.2], "C23–Sc(s)": [2.6], "H24–Sc(s)": [2.22], "C29–Sc(s)": [2.64], "C33–Sc(s)": [2.72], "C35–Sc(s)": [2.55]}, "own_bonds_Å": {"Sc1–N6": 2.42, "C2–N6": 1.46, "Sc1–C7": 2.36, "N6–C7": 1.37, "C7–C8": 1.5, "Sc1–N12": 2.29, "C7–N12": 1.38, "N12–C13": 1.46, "Sc1–C17": 2.48, "Sc1–C19": 2.53, "C17–C19": 1.43, "Sc1–C21": 2.57, "C19–C21": 1.41, "Sc1–C23": 2.51, "C21–C23": 1.43, "Sc1–C25": 2.48, "C17–C25": 1.42, "C23–C25": 1.43, "C27–C29": 1.41, "C29–C31": 1.43, "C31–C33": 1.4, "C27–C35": 1.42, "C33–C35": 1.44}, "bader_charge_e": -1.22, "bader_charges_e": {"Sc1": 1.47, "C2": 0.31, "N6": -1.22, "C7": 0.7, "C8": 0.03, "N12": -1.22, "C13": 0.32, "C17": -0.15, "C19": -0.15, "C21": -0.15, "C23": -0.29, "C25": -0.14, "C27": -0.1, "C29": -0.21, "C31": -0.07, "C33": -0.15, "C35": -0.24}, "work_function_eV": {"clean": 2.94, "with_it": 2.88}, "d_band_centre_of_the_bonded_atoms_when_clean_eV": 1.38, "largest_move_of_a_slab_atom_Å": 0.4, "wavenumbers_cm-1": "33i 56 61 70 81 100 119 121 125 130 139 153 164 165 172 178 193 201 217 246 249 285 290 304 314 323 337 392 419 499 574 582 587 590 597 677 709 720 738 743 755 787 801 814 819 829 835 855 860 899 933 972 975 991 1000 1019 1021 1033 1043 1056 1064 1070 1076 1098 1111 1113 1124 1143 1223 1238 1310 1323 1329 1346 1349 1350 1360 1390 1397 1406 1407 1412 1414 1414 1424 1435 1436 1457 1464 2849 2852 2865 2870 2891 2921 2945 2949 3000 3010 3013 3055 3109 3119 3131 3145 3149 3161 3170", "structure_Å": "Sc1 0.00 0.00 2.26; C2 3.41 -0.08 2.95; H3 3.07 0.54 3.81; H4 3.92 0.61 2.25; H5 4.16 -0.80 3.31; N6 2.31 -0.73 2.24; C7 1.56 -1.63 2.96; C8 2.04 -2.19 4.26; H9 1.24 -2.66 4.84; H10 2.50 -1.42 4.89; H11 2.82 -2.97 4.08; N12 0.54 -2.23 2.24; C13 -0.16 -3.33 2.89; H14 0.50 -4.20 3.04; H15 -0.98 -3.68 2.23; H16 -0.62 -3.06 3.85; C17 -1.18 -0.37 4.42; H18 -0.71 -0.98 5.19; C19 -1.07 1.05 4.30; H20 -0.48 1.70 4.95; C21 -1.88 1.47 3.22; H22 -2.06 2.48 2.88; C23 -2.46 0.31 2.63; H24 -3.37 0.31 2.00; C25 -2.04 -0.82 3.39; H26 -2.36 -1.84 3.20; C27 2.64 3.28 2.59; H28 3.57 2.72 2.57; C29 2.53 4.69 2.52; H30 3.37 5.40 2.54; C31 1.16 5.02 2.73; H32 0.75 6.03 2.72; C33 0.44 3.84 2.92; H34 -0.62 3.80 3.16; C35 1.35 2.73 2.82; H36 1.20 1.75 3.28; Si(s) 0.25 0.26 -0.41; Sc(s) 0.73 3.00 0.36; Sc(s) 2.87 -0.38 0.16; Sc(s) -2.35 0.71 0.06; Sc(s) 0.01 -2.50 0.12; Sc(s) 3.51 4.98 0.08"}}, "notes": ["Whatever has over nine atoms other than H is in a wider cell than the rest. Each energy is taken against its own cell's clean slab.", "In RPBE the top lies below the reactants or the products, so the barrier is only the rise to the higher of those."], "doubts": ["Some of these results are doubtful; see the notes after them."], "notes_on_the_results": {"doubts": ["Sc(Me-amd)Cp2* has a ring that lies on the slab, and holds its Sc by only one carbon, so it's well on the way to splitting."]}, "run_times": ["a search for a fragment's poses with the learned potential PET-MAD (124 atoms): 2,016 s on 16 vCPUs (Intel Xeon).", "a search for a step's saddles with the learned potential PET-MAD (124 atoms): 1,654 s on 16 vCPUs (AMD EPYC).", "rev-vdW-DF2 search for a saddle and its ends in our DFT code, with the learned potential PET-MAD choosing the steps (124 atoms): 1,810 s on 16 vCPUs (Intel Xeon).", "rev-vdW-DF2 relaxation of a slab in our DFT code (88 atoms): 95 s on 16 vCPUs (Intel Xeon).", "rev-vdW-DF2 single point on a slab in our DFT code, with a search for lower electronic states, 3 runs (88 to 124 atoms): 84 to 279 s each on 16 vCPUs (AMD EPYC, Intel Xeon).", "r²SCAN+rVV10 single point on a slab in our DFT code, with a search for lower electronic states, 2 runs (88 to 124 atoms): 126 to 306 s each on 16 vCPUs (AMD EPYC, Intel Xeon).", "optB88-vdW single point on a slab in our DFT code, with a search for lower electronic states, 2 runs (88 to 124 atoms): 48 to 73 s each on 16 vCPUs (Intel Xeon).", "RPBE single point on a slab in our DFT code, with a search for lower electronic states, 2 runs (88 to 124 atoms): 34 to 42 s each on 16 vCPUs (AMD EPYC).", "searches for saddles and their ends with a learned potential, and not DFT (124 atoms): 37 s on one shared H100.", "rev-vdW-DF2 force constants of an adsorbate by finite differences in our DFT code, 6 runs (124 atoms): 627 to 1,753 s each on 16 vCPUs (AMD EPYC, Intel Xeon)."]}